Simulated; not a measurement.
{"formula": "RbLiS", "space_group": "P4/nmm", "property": "orbital make-up of the electronic states", "method": {"name": "r²SCAN, with Löwdin's projections of the states", "program": "our DFT code", "known_error": "In our tests on 61 crystals, our DFT code and VASP agreed within 0.05 eV on a centre and 1 point on a share nine times in ten, but another choice of orbitals often changes a share by 10 to 60% of itself, and typically moves a centre by 0.1 eV, or by 0.3 for an early metal's d and 0.7 for a metal's p."}, "notes": ["Our DFT code projects the states on free atoms' orbitals, made orthogonal by Löwdin's method, and our own script averages over energy, so counts and shares are approximate.", "A shell's centre is the mean energy of the middle 80% of its filled states, over all its element's atoms, and its marks are the means around their 10% and 90% points. Its count includes its share of the bonds, so a formally empty shell has one too.", "Energies are from the valence-band top, and states are counted down to −17 eV. A shell may have gaps between its marks, so its centre is a mean and needn't be a level. Weight in a distant band can pull a mark far out, and the centre too.", "The shares of the highest filled and the lowest empty state are means over any states that are degenerate with them. Those within 0.3 eV can differ, since a flatter band nearby can outweigh that state.", "These states are calculated without spin–orbit coupling, which would split Rb 4p.", "The remaining notes are on the crystal's structure and ground state.", "The gap in r²SCAN is typically 20 to 30% too narrow, by our tests."], "caution": "Some of these results are doubtful; see the notes after them.", "structure": {"origin_choice": 2, "cell": {"a": 4.41, "c": 7.266}, "sites": [["Rb", "2c", 0.25, 0.25, 0.3407], ["Li", "2a", 0.75, 0.25, 0], ["S", "2c", 0.25, 0.25, 0.8247]], "relaxed_in": "r²SCAN", "starting_structure": "a measured one from the Crystallography Open Database"}, "values": {"filled_shells": {"Rb 4p": {"electrons_per_atom": 6.0, "centre_eV": -10.74, "lower_mark_eV": -11.3, "upper_mark_eV": -10.2}, "S 3p": {"electrons_per_atom": 5.4, "centre_eV": -0.91, "lower_mark_eV": -1.7, "upper_mark_eV": -0.3}}, "shares_within_0.3_eV_of_the_valence_band_top_percent": {"S 3p": 96, "the rest": 4}, "shares_within_0.3_eV_of_the_conduction_band_bottom_percent": {"S 3p": 6, "the rest": 94}, "shares_of_the_highest_filled_state_percent": {"S 3p": 98, "the rest": 2}, "shares_of_the_lowest_empty_state_percent": {"S 3p": 2, "the rest": 98}}, "ground_state": {"method": "r²SCAN", "program": "our DFT code", "energy_above_hull_meV_per_atom": 0, "magnetic_order": "none"}, "notes_on_the_results": {"notes": ["The highest energy at which Rb 4p holds most of the states is −10.51 eV, with no empty range between that and the next filled states.", "The rest of the states lies in shells that aren't named, such as most elements' outer s, or in no orbital, as between the atoms. At the conduction-band bottom it is so large that the named shells are a poor description. Most metals' empty p shells aren't projected on, so their neighbours' counts and shares take in part of that weight.", "The remaining notes are on the crystal's structure and ground state.", "Learned potentials relaxed some other structures of this formula and put them higher, and DFT didn't calculate them, so one may still be lower."]}, "run_times": {"this_property": ["Our DFT code, r²SCAN single point with density of states (6 atoms, 144 k-points, 1,352-point k-mesh for the density of states): 16 s on 4 vCPUs (AMD EPYC)."]}}